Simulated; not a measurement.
{"formula": "Ba4Sn3O10", "space_group": "I4/mmm", "property": "lattice thermal conductivity", "of": {"temperature_K": 300}, "method": {"name": "the phonons' Boltzmann equation with three-phonon, four-phonon and isotope scattering, and wave-like tunnelling between branches, on forces from r²SCAN", "program": "The DFT code, phono3py 4.13 and FourPhonon 1.3, with our own scripts for the force constants", "known_error": "In our test of r²SCAN near 300 K on 44 crystals that are bonded in three dimensions, it lay typically 13% above single crystals' measured values and 50% above polycrystals', and one in ten was off by a factor of 2."}, "notes": ["The crystal is taken as perfectly ordered, and any mixing of its elements on one kind of site, as in a solid solution, would usually lower the conductivity, and greatly if their masses differ widely.", "The conductivity is a mean over directions, for the perfect lattice as it is at 0 K, whether or not that survives to this temperature.", "The force constants were fitted to the forces in 68 randomly displaced supercells, with Born charges found by perturbation theory with r²SCAN.", "The strongest bonds set the cubic forces' share, which says little of a loosely held atom.", "The carriers' medians are weighted by the heat that each mode carries, and that of the free path needn't be the product of the other two. These medians follow whichever modes still carry the heat, so more scattering can raise them.", "The carriers' speed along a direction is only its part that way, and the figures that name no direction are of the mean.", "Branches are counted from the lowest at each wavevector.", "The phonons' mesh has 486 wavevectors, and a listed mode's share of the heat is that of all its equivalent wavevectors together. The modes nearest Γ also stand for the longer waves that the mesh misses, so their shares, and those of the lowest frequencies, depend on the mesh.", "Tunnelling between branches is in the conductivity, and is left out of the shares of the heat and of the medians.", "The grains' walls are taken to scatter every phonon. The values by axis within one grain have the bulk crystal's tunnelling.", "An element's sites are numbered in the order in which the structure lists them.", "Wavevectors q are in the reciprocal axes of the conventional cell.", "The values leave out spin–orbit coupling.", "The remaining notes are on the crystal's structure and ground state.", "The gap of an oxide of Zn, Cd, In or tetravalent Sn in r²SCAN is often half the real one."], "structure": {"cell": {"a": 4.143, "c": 29.83}, "sites": [["Ba", "4e", 0, 0, 0.2969], ["Ba", "4e", 0, 0, 0.4313], ["Sn", "2a", 0, 0, 0], ["Sn", "4e", 0, 0, 0.1387], ["O", "4c", 0, 0.5, 0], ["O", "4e", 0, 0, 0.0692], ["O", "4e", 0, 0, 0.2078], ["O", "8g", 0, 0.5, 0.1379]], "relaxed_in": "r²SCAN", "starting_structure": "a calculated one from the Alexandria database"}, "values": {"conductivity_W_per_m_K": 5.3, "conductivity_by_axis_W_per_m_K": {"a": 6.4, "b": 6.4, "c": 3.2}, "isotopically_pure_conductivity_W_per_m_K": 5.4, "conductivity_in_100_nm_grains_W_per_m_K": 3.8, "conductivity_by_axis_within_one_100_nm_grain_W_per_m_K": {"a": 4.8, "b": 4.8, "c": 1.9}, "frequency_below_which_heat_is_carried_in_100_nm_grains_cm-1": {"50%": 92, "90%": 296}, "percent_of_heat_by_the_lowest_three_branches_in_100_nm_grains": 38, "lattice_thermal_diffusivity_mm2_per_s": 2.3, "isochoric_heat_capacity_MJ_per_m3_K": 2.3, "heat_carriers": {"median_free_path_nm": 23, "median_speed_km_per_s": 2.9, "median_lifetime_ps": 8.5, "percent_of_heat_capacity_that_carries_half_the_heat": 0.98}, "heat_carriers_along_the_best_direction": {"median_speed_km_per_s": 2.4, "median_lifetime_ps": 7.4, "percent_of_heat_capacity_that_carries_half_the_heat": 0.88}, "heat_carriers_along_the_worst_direction": {"median_speed_km_per_s": 2.6, "median_lifetime_ps": 24, "percent_of_heat_capacity_that_carries_half_the_heat": 0.11}, "frequency_below_which_heat_is_carried_cm-1": {"50%": 65, "90%": 264}, "percent_of_heat_by_frequency_cm-1": {"0 to 50": 33, "50 to 100": 34, "100 to 150": 10, "150 to 200": 9, "200 to 250": 3, "250 to 300": 4, "300 to 350": 2, "over 350": 4}, "percent_of_heat_by_branch": {"1": 18, "2": 19, "3": 17, "4": 4, "5": 5, "6": 1, "7 to 51": 36}, "modes_that_carry_the_most_heat": [{"branch": 3, "at": "q = (1/9, 0, 1/3)", "equivalent_wavevectors": 8, "frequency_cm-1": 55, "speed_km_per_s": 5.2, "lifetime_ps": 20, "percent_of_heat": 5.8}, {"branch": 2, "at": "q = (1/9, 0, 1/3)", "equivalent_wavevectors": 8, "frequency_cm-1": 33, "speed_km_per_s": 3.2, "lifetime_ps": 34, "percent_of_heat": 3.9}, {"branch": 3, "at": "q = (1/9, 0, 0)", "equivalent_wavevectors": 4, "frequency_cm-1": 52, "speed_km_per_s": 5.4, "lifetime_ps": 21, "percent_of_heat": 3.9}, {"branch": 1, "at": "q = (1/9, 0, 0)", "equivalent_wavevectors": 4, "frequency_cm-1": 28, "speed_km_per_s": 3.3, "lifetime_ps": 52, "percent_of_heat": 3.6}, {"branch": 1, "at": "q = (1/9, 0, 1/3)", "equivalent_wavevectors": 8, "frequency_cm-1": 31, "speed_km_per_s": 3.1, "lifetime_ps": 29, "percent_of_heat": 3.1}, {"branch": 3, "at": "q = (0, 0, 1/3)", "equivalent_wavevectors": 2, "frequency_cm-1": 21, "speed_km_per_s": 5.7, "lifetime_ps": 91, "percent_of_heat": 2.6}, {"branch": 2, "at": "q = (1/9, 0, 0)", "equivalent_wavevectors": 4, "frequency_cm-1": 31, "speed_km_per_s": 3.3, "lifetime_ps": 37, "percent_of_heat": 2.5}, {"branch": 2, "at": "q = (1/9, 0, 2/3)", "equivalent_wavevectors": 8, "frequency_cm-1": 38, "speed_km_per_s": 3.0, "lifetime_ps": 31, "percent_of_heat": 2.3}], "heat_capacity_weighted_anharmonic_linewidth_percent_of_frequency": 2.2, "cubic_forces_at_classical_thermal_displacements_percent_of_harmonic": 16, "four_phonon_percent_of_heat_carrying_phonons_scattering": 9, "tunnelling_percent_of_conductivity": 8}, "ground_state": {"method": "r²SCAN", "program": "dft", "energy_above_hull_meV_per_atom": 0, "magnetic_order": "none"}, "notes_on_the_results": {"notes": ["The conductivity would be 10% higher without four-phonon scattering, and 1% lower in the relaxation-time approximation.", "Our own correction for the longest sound waves, which phono3py's mesh samples poorly, gives 9% of the conductivity.", "Tunnelling isn't calculated again for the mean values without four-phonon scattering, with one isotope of each element and in grains, but is held at 0.41 W/(m K).", "By the fitted force constants, the lowest optical mode at Γ is 58 cm⁻¹, moving the atoms mostly perpendicular to c, with 58% of its kinetic energy on Ba (38% on Ba1 and 20% on Ba2), 30% on Sn (30% on Sn2) and 12% on O; and the lowest mode of the waves that double the cell, at the zone-boundary point q = (0, 0, 1), is 28 cm⁻¹, moving the atoms mostly perpendicular to c, with 48% of its kinetic energy on Ba (36% on Ba2 and 12% on Ba1), 36% on Sn (21% on Sn2 and 16% on Sn1) and 15% on O. Under 40 cm⁻¹ the fit can be off by tens of cm⁻¹, and can hide a weak instability.", "A separate calculation of its harmonic spectrum, by frozen waves, found no imaginary mode at its own wavevectors."]}, "run_times": {"this_property": ["Drawing of randomly displaced supercells: 1 s on 4 vCPUs (AMD EPYC).", "r²SCAN single point, 42 runs: from 9 s (51 atoms, 12 k-points) to 26 s (85 atoms, 3 k-points) on 16 vCPUs, summing to 8.7 min.", "r²SCAN single point, 30 runs: from 12 s (51 atoms, 3 k-points) to 23 s (68 atoms, 3 k-points) on 4 vCPUs (AMD EPYC), summing to 9.7 min.", "r²SCAN DFPT permittivity and Born charges with their ground state (17 atoms, 81 k-points, further k-points of its own for the field's response): 18 s on 16 vCPUs (AMD EPYC).", "phono3py and FourPhonon, phonon Boltzmann transport with three-phonon scattering and randomly sampled four-phonon processes, after a fit of force constants to given forces (17 atoms, 486 three-phonon q-points): 8.0 min on 16 vCPUs (AMD EPYC).", "Together these used 5.2 vCPU-hours."]}}